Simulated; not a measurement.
{"formula": "Y2CoRhZn", "space_group": "Imm2", "property": "relaxed structure and formation energy", "method": {"name": "r²SCAN", "program": "dft", "known_error": "On magnetic metals in our tests, it missed measured formation enthalpies by 0.08 eV per atom and volumes by 2% on average. Its competing phases and elements may have used any of our builds. Put on one zero, their energies agreed within 0.13 meV per atom in nine of ten, but about one magnetic run in fifty ended in another state."}, "notes": ["A learned potential took the relaxation's first steps, and DFT finished it. No distortion of lower symmetry was looked for, except any that an order of spins or orbitals brings, so the crystal may be unstable against one.", "The hull is built from a list of measured and predicted phases of these elements, in the same method. Most of those were relaxed by a learned potential and then loosely by DFT, which in a few left the potential's cell as it was.", "In our tests the cohesive energies of 22 transition metals missed by 0.4 eV per atom on average, and a compound carries its elements' errors in proportion.", "The states at the Fermi level are averaged over about 0.1 eV.", "Our list of phases has no other structure of this formula, so none was compared.", "r²SCAN puts the magnetic metals Cr, Fe and Co too low in energy beside many of their compounds, so one that has been made can seem unstable, most of all where that element is among its competing phases. In our tests, the formation energies of CoSb, Co₂P, Zr₂Co, HfCo₂, FeGe, FeSi and Cr₃Si lay about 0.1 to 0.2 eV per atom above measured ones, but those of Pt's alloys with Cr or Fe (CrPt₃, FePt, FePt₃ and Fe₃Pt) lay about as far below.", "r²SCAN can give a metal moments that are too large, or that the real one lacks, and can choose the wrong order."], "values": {"formation_energy_eV_per_atom": -0.482, "energy_above_hull_meV_per_atom": 54, "cohesive_energy_eV_per_atom": 4.46, "band_gap_eV": 0.0, "states_at_fermi_level_per_eV_per_atom": 0.48, "unenhanced_sommerfeld_coefficient_mJ_per_K2_per_mol_of_atoms": 1.13, "density_g_per_cm3": 6.99, "volume_Å3_per_atom": 19.23, "magnetic_order": "antiferromagnetic", "kind_of_order_is_decided_in_this_method": true, "net_moment_μB_per_formula_unit": 0.0, "dimensions_of_bonding": 3, "is_polar": true, "nearest_neighbours_Å": {"Co–Rh": 2.44, "Co–Zn": 2.56, "Y–Co": 2.83}, "neighbours": {"Y": "3 Co (1 at 2.83 and 2 at 3.00 Å), 3 Rh (1 at 2.90 and 2 at 2.95 Å), 4 Zn (2 at 3.19, 1 at 3.23 and 1 at 3.30 Å) and 5 Y (1 at 3.44 and 4 at 3.55 Å)", "Co": "1 Rh at 2.44 Å, 2 Zn at 2.56 Å and 6 Y (2 at 2.83 and 4 at 3.00 Å)", "Rh": "1 Co at 2.44 Å, 2 Zn at 2.67 Å and 6 Y (2 at 2.90 and 4 at 2.95 Å)", "Zn": "2 Co at 2.56 Å, 2 Rh at 2.67 Å and 8 Y (4 at 3.19, 2 at 3.23 and 2 at 3.30 Å)"}, "lowest_mixture_of_other_formulas": [{"formula": "Y2Rh2Zn", "space_group": "Immm", "share_of_atoms": 0.295, "formation_energy_eV_per_atom": -0.816, "structure_is_from": "OQMD"}, {"formula": "Y3Co8", "space_group": "Im-3m", "share_of_atoms": 0.275, "formation_energy_eV_per_atom": -0.14, "structure_is_by_analogy": true}, {"formula": "Y5Rh3", "space_group": "P4/ncc", "share_of_atoms": 0.218, "formation_energy_eV_per_atom": -0.737, "structure_is_by_analogy": true}, {"formula": "YZn2", "space_group": "Imma", "share_of_atoms": 0.211, "formation_energy_eV_per_atom": -0.453, "structure_is_by_analogy": true}], "energy_above_that_mixture_meV_per_atom": 54}, "structure": {"cell": {"a": 4.2, "b": 8.245, "c": 5.555}, "sites": [["Y", "4d", 0, 0.2916, 0], ["Co", "2a", 0, 0, 0.2704], ["Rh", "2a", 0, 0, 0.7093], ["Zn", "2b", 0, 0.5, 0.5074]], "relaxed_in": "r²SCAN", "before_relaxation": {"source": "a calculated one from the Open Quantum Materials Database", "space_group": "Imm2", "cell": {"a": 4.105, "b": 8.284, "c": 5.688}, "sites": [["Y", "4d", 0, 0.2958, 0], ["Co", "2a", 0, 0, 0.2673], ["Rh", "2a", 0, 0, 0.7223], ["Zn", "2b", 0, 0.5, 0.5146]]}}, "notes_on_the_results": {"notes": ["The formation energy is relative to hcp Y (ferromagnetic in r²SCAN, unlike the real metal; the moments lower that metal by about 40 meV per Y atom), ferromagnetic fcc Co (lower in r²SCAN than its usual form), fcc Rh and hcp Zn."]}, "run_times": {"relaxation_and_ground_state": ["The learned potential PET-OMat, first guess at the structure, which DFT may not use (5 atoms): 8 s on 4 vCPUs (AMD EPYC).", "r²SCAN single point, 4 runs (5 atoms): from 9 s (96 k-points, spin-polarised) to 40 s (864 k-points, spin-polarised) on 4 vCPUs (AMD EPYC), summing to 90 s.", "r²SCAN single point, 7 runs (10 atoms, spin-polarised): from 15 s (288 k-points, light settings) to 28 s (432 k-points) on 16 vCPUs (AMD EPYC), summing to 2.3 min.", "r²SCAN relaxation, 3 runs (spin-polarised): from 26 s (5 atoms, 576 k-points, 6 steps) to 34 s (10 atoms, 432 k-points, 4 steps) on 16 vCPUs (AMD EPYC), summing to 88 s.", "r²SCAN single point with band energies (10 atoms, 432 k-points, bands at 294 k-points, spin-polarised): 43 s on 16 vCPUs (AMD EPYC).", "Together these used 79 vCPU-minutes."]}}